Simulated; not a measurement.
{"formula": "C6H4BF3N2Se", "space_group": "P-1", "property": "effective masses", "method": {"name": "r²SCAN+rVV10 without spin–orbit coupling or phonons, as the bare bands' conductivity masses, averaged over each edge's carriers at 300 K", "program": "The DFT code and BoltzTraP2 26.3.1"}, "notes": ["A carrier's mass is the harmonic mean over directions.", "The distance to the next band is the least at one k-point, among the states within 0.1 eV of the edge.", "Coordinates of k are in the reciprocal axes of the conventional cell.", "The remaining notes are on the crystal's structure and ground state.", "In a crystal of molecules, the gap in r²SCAN+rVV10 was typically 35 to 45% narrower than by G₀W₀ in our tests."], "values": {"electron_mass_mₑ": 3.3, "electron_masses_by_direction_mₑ": {"at 14° from the normal to the bc plane": 1.4, "at 11° from [1−1−1]": 6.3, "at 2° from [01−1]": 45}, "electron_density_of_states_mass_mₑ": 5.3, "effective_density_of_conduction_states_at_300_K_per_cm3": 3e+20, "conduction_bottom_at": "zone-boundary point k = (−0.5, 0.5, 0.5)", "distance_to_the_next_conduction_band_eV": 0.31, "hole_mass_mₑ": 5.1, "hole_masses_by_direction_mₑ": {"at 5° from [111]": 2.6, "at 8° from a": 5.8, "at 4° from [01−1]": 30}, "hole_density_of_states_mass_mₑ": 5.4, "effective_density_of_valence_states_at_300_K_per_cm3": 3.1e+20, "valence_top_at": "zone-boundary point k = (0, 0.5, 0)", "distance_to_the_next_valence_band_eV": 0.14}, "structure": {"cell": {"a": 6.197, "b": 7.991, "c": 8.552, "alpha": 97.97, "beta": 107.63, "gamma": 104.06}, "sites": [["C", "2i", 0.0346, 0.33, 0.3277], ["C", "2i", 0.0832, 0.676, 0.8442], ["C", "2i", 0.0976, 0.7552, 0.5768], ["C", "2i", 0.3218, 0.7604, 0.9131], ["C", "2i", 0.344, 0.8413, 0.6519], ["C", "2i", 0.4516, 0.8411, 0.8172], ["H", "2i", 0.017, 0.3841, 0.0835], ["H", "2i", 0.3586, 0.0968, 0.1227], ["H", "2i", 0.416, 0.7672, 0.044], ["H", "2i", 0.444, 0.9029, 0.5803], ["B", "2i", 0.0375, 0.8121, 0.2726], ["N", "2i", 0.0381, 0.26, 0.5818], ["N", "2i", 0.2649, 0.4099, 0.4111], ["Se", "2i", 0.3439, 0.3828, 0.6207], ["F", "2i", 0.1335, 0.9945, 0.325], ["F", "2i", 0.1702, 0.2389, 0.8672], ["F", "2i", 0.2042, 0.7351, 0.2445]], "relaxed_in": "r²SCAN+rVV10", "starting_structure": "a measured one from the Crystallography Open Database"}, "ground_state": {"method": "r²SCAN+rVV10", "program": "dft", "energy_above_hull_meV_per_atom": 264, "magnetic_order": "none"}, "notes_on_the_results": {"on_the_method": {"known_error": "We have no test on crystals of molecules or on bands as narrow as its electrons' and holes', whose masses depend strongly on the functional, and whose real carriers often hop as small polarons."}}, "run_times": {"this_property": ["r²SCAN+rVV10 single point with band energies, 5 runs (34 atoms, 36 k-points): from 16 s (bands at 86 k-points) to 31 s (bands at 320 k-points) on 16 vCPUs (AMD EPYC), summing to 1.9 min.", "BoltzTraP2, band interpolation and Boltzmann transport (34 atoms, 5 bands, 547 irreducible k-points): 6 s on 4 vCPUs (AMD EPYC).", "Together these used 31 vCPU-minutes."]}}